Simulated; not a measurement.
{"formula": "K2Hg(SeO3)2", "space_group": "R-3m", "property": "orbital make-up of the electronic states", "method": {"name": "r²SCAN, with Löwdin's projections of the states", "program": "our DFT code", "known_error": "In our tests on 61 crystals, our DFT code and VASP agreed within 0.05 eV on a centre and 1 point on a share nine times in ten, but another choice of orbitals often changes a share by 10 to 60% of itself, and typically moves a centre by 0.1 eV, or by 0.3 for an early metal's d and 0.7 for a metal's p."}, "notes": ["Our DFT code projects the states on free atoms' orbitals, made orthogonal by Löwdin's method, and our own script averages over energy, so counts and shares are approximate.", "A shell's centre is the mean energy of the middle 80% of its filled states, over all its element's atoms, and its marks are the means around their 10% and 90% points. Its count includes its share of the bonds, so a formally empty shell has one too.", "What a shell has below the lowest energy that is counted, as in the 2s bands of N, O and F, is left out, so its count can be short.", "Energies are from the valence-band top, and states are counted down to −12 eV, or −17 for K 3p and Hg 5d. A shell may have gaps between its marks, so its centre is a mean and needn't be a level. Weight in a distant band can pull a mark far out, and the centre too.", "The shares of the highest filled and the lowest empty state are means over any states that are degenerate with them. Those within 0.3 eV can differ, since a flatter band nearby can outweigh that state.", "These states are calculated without spin–orbit coupling, which would split Hg 5d and Se 4p.", "The remaining notes are on the crystal's structure and ground state.", "The gap in r²SCAN is typically 20 to 30% too narrow, by our tests."], "caution": "Some of these results are doubtful; see the notes after them.", "values": {"filled_shells": {"K 3p": {"electrons_per_atom": 6.0, "centre_eV": -11.77, "lower_mark_eV": -12.0, "upper_mark_eV": -11.5}, "Hg 5d": {"electrons_per_atom": 9.9, "centre_eV": -4.73, "lower_mark_eV": -5.8, "upper_mark_eV": -2.4}, "Se 4p": {"electrons_per_atom": 2.2, "centre_eV": -4.64, "lower_mark_eV": -6.4, "upper_mark_eV": -1.2}, "O 2p": {"electrons_per_atom": 5.0, "centre_eV": -2.41, "lower_mark_eV": -5.9, "upper_mark_eV": -0.4}}, "shares_within_0.3_eV_of_the_valence_band_top_percent": {"O 2p": 78, "Hg 5d": 12, "Se 4p": 4, "the rest": 7}, "shares_within_0.3_eV_of_the_conduction_band_bottom_percent": {"O 2p": 10, "Se 4p": 10, "the rest": 79}, "shares_of_the_highest_filled_state_percent": {"O 2p": 76, "Se 4p": 7, "Hg 5d": 6, "the rest": 11}, "shares_of_the_lowest_empty_state_percent": {"Se 4p": 12, "O 2p": 5, "the rest": 83}}, "structure": {"cell": {"a": 5.727, "c": 19.205}, "sites": [["K", "6c", 0, 0, 0.1968], ["Hg", "3a", 0, 0, 0], ["Se", "6c", 0, 0, 0.3797], ["O", "18h", 0.155, 0.845, 0.5826]], "relaxed_in": "r²SCAN", "starting_structure": "a calculated one, made by putting other elements into a structure from the Materials Project or the Crystallography Open Database and relaxing it with the learned potential PET-OMat"}, "ground_state": {"method": "r²SCAN", "program": "our DFT code", "energy_above_hull_meV_per_atom": 19, "magnetic_order": "none"}, "notes_on_the_results": {"notes": ["The highest energy at which K 3p holds most of the states is −11.51 eV, and the next band begins 0.95 eV above that.", "The rest of the states lies in shells that aren't named, such as most elements' outer s, or in no orbital, as between the atoms. At the conduction-band bottom it is so large that the named shells are a poor description. Most metals' empty p shells aren't projected on, so their neighbours' counts and shares take in part of that weight."]}, "run_times": {"this_property": ["Our DFT code, r²SCAN single point with density of states (11 atoms, 5×5×5 k-mesh, 12×12×12 k-mesh for the density of states): 9 s on 16 vCPUs (AMD EPYC)."]}}